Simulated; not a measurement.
{"formula": "SrCaN2", "space_group": "C2/m", "property": "altermagnetism and spin splitting", "method": {"name": "r²SCAN", "program": "dft", "known_error": "Its classing of a given order agreed with a second analysis for all 137 antiferromagnets in our tests, so it is as sure as the calculated order and structure."}, "notes": ["The remaining notes are on the crystal's structure and ground state.", "r²SCAN can choose the wrong magnetic order, or give one to a crystal that really has none."], "caution": "The crystal's structure or ground state is in some doubt; see the notes after the results.", "structure": {"cell": {"a": 13.348, "b": 3.723, "c": 6.477, "beta": 99.13}, "sites": [["Sr", "4i", 0.1387, 0, 0.3964], ["Ca", "4i", 0.3334, 0, 0.1266], ["N", "4i", 0.2593, 0, 0.7623], ["N", "4i", 0.4736, 0, 0.4119]], "relaxed_in": "r²SCAN", "starting_structure": "a calculated one, made by putting other elements into a structure from the Materials Project or the Crystallography Open Database and relaxing it with the learned potential PET-OMat"}, "values": {"is_altermagnet": false, "largest_spin_moment_within_a_sphere_μB": 0.27}, "ground_state": {"method": "r²SCAN", "program": "dft", "energy_above_hull_meV_per_atom": 5, "magnetic_order": "antiferromagnetic"}, "notes_on_the_results": {"notes": ["In the calculated order, spins are parallel out to 1.24 Å, and opposed in all of the N2–N2 pairs at 3.72 Å and in all at 3.93 Å. An element's sites are numbered as they come in the structure. The real crystal's pattern can be another.", "It isn't an altermagnet, since a translation takes one spin's atoms to the other's, which makes the two spins' bands the same at every k-point. None of the orders that were searched is one.", "The remaining notes are on the crystal's structure and ground state.", "Where a spin is spread over several atoms, as here, the gap in r²SCAN was typically about half of HSE06's in our tests."]}}